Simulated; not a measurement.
{"formula": "CaIn2Si2O8", "space_group": "P2_1/c", "property": "Bader charges", "method": {"name": "r²SCAN, with Bader's analysis of the density", "program": "our DFT code", "known_error": "In our tests on over 100 crystals, our DFT code's and VASP's mean charges of an element differed by 0.01 e in the median, and by about 0.3 e at most, in perchlorates, where our DFT code's match a calculation with all the electrons."}, "notes": ["Sites are numbered by element in the order of the structure's list, and are given only where an element's atoms differ by 0.05 e or more.", "A Bader charge is not an oxidation state: in a salt it's usually smaller, and in an alloy it also counts how the atoms share the space.", "Our own script averages the atoms' charges, and gives any maximum of the density on a bond between two like atoms of a non-metal or metalloid to those atoms.", "The remaining notes are on the crystal's structure and ground state.", "The gap in r²SCAN is typically 20 to 30% too narrow, by our tests."], "values": {"mean_charges_e": {"Ca": 1.67, "In": 1.99, "Si": 3.31, "O": -1.53}, "charges_of_unlike_sites_e": {"O1": -1.56, "O2": -1.54, "O3": -1.5, "O4": -1.54}, "mean_basin_volumes_Å3": {"Ca": 12.1, "In": 13.8, "Si": 2.9, "O": 17.5}}, "structure": {"cell": {"a": 5.008, "b": 8.977, "c": 9.21, "beta": 114.87}, "sites": [["Ca", "2a", 0, 0, 0], ["In", "4e", 0.0616, 0.1099, 0.66], ["Si", "4e", 0.3578, 0.6722, 0.2427], ["O", "4e", 0.1861, 0.6698, 0.7136], ["O", "4e", 0.2564, 0.5516, 0.3426], ["O", "4e", 0.2606, 0.5823, 0.0714], ["O", "4e", 0.289, 0.1983, 0.1651]], "relaxed_in": "r²SCAN", "starting_structure": "a calculated one from the Open Quantum Materials Database"}, "ground_state": {"method": "r²SCAN", "program": "our DFT code", "energy_above_hull_meV_per_atom": 83, "magnetic_order": "none"}, "notes_on_the_results": {"notes": ["The remaining notes are on the crystal's structure and ground state.", "The crystal's relaxation began in space group P2_1 with 26 atoms in the primitive cell, and ended within 0.03 Å of the higher symmetry of space group P2_1/c."]}, "run_times": {"this_property": ["Our DFT code, r²SCAN single point with Bader charges (26 atoms, 108 k-points): 57 s on 16 vCPUs (Intel Xeon)."]}}